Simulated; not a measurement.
{"fragment": "Ta((CH3)3CN)(N(CH3)2)2", "formula": "TaC8H21N3", "face": "ε-TaN(10-11)", "about": "Part of a network of reactions for the thermal atomic layer deposition of TaN on itself. The slab was cut from the crystal at rev-vdW-DF2's lattice (a = 5.210, c = 2.913 Å), and is 9.2 Å thick, with its lowest 58% of atoms held and N outermost. In rev-vdW-DF2 it had the lowest surface energy of 12 endings with the film's own formula, of 4 low-index faces that aren't polar, each in its smallest cell. In rev-vdW-DF2's tests of this slab with Cl, CO and an adatom, a finer k-mesh than the energies' moved an energy of adsorption by up to 0.02 eV (0.7%), a wider cell (where the site was the same) by 0.006 eV (0.3%), and more held layers by 0.03 eV (1.1%), where the percentages are of those energies' mean size. Vibrations are taken on a rigid slab, so by the reduced mass the stretch of a bond to one of its N, other than H's, can be a quarter or more too low. The film is taken to be this form of the crystal, though it may grow in another, or be amorphous.", "method": "Plane-wave PAW DFT. rev-vdW-DF2 made the structures and vibrations, from starts that learned potentials proposed, and r²SCAN+rVV10, optB88-vdW and RPBE are single points on those structures. optB88-vdW is close kin to rev-vdW-DF2, so their agreement shows little, and RPBE has no dispersion, so it binds large fragments too weakly. A star marks what is adsorbed. Each fragment is alone in its cell on a clean face, where a film that grows is crowded and rough. Energies are electronic, with no zero-point energy unless they say so. The slab is Ta84N84, with its lowest 98 atoms held, in a cell of 1.96 nm² by 27.5 Å, with a dipole correction. Its k-mesh is 2×2 shifted for structures and 2×2 shifted for energies, which are extrapolated from a Gaussian smearing of 0.2 eV. Each energy had a search for lower electronic states. rev-vdW-DF2's also tested for a magnet, and the other methods have spin only where it found one. Free molecules and solids were relaxed in rev-vdW-DF2 too, in cells and meshes of their own, and each method has one cutoff for them and the slab. Atoms count as bonded within 1.22 times the sum of their covalent radii plus 0.1 Å, and hollows of different stacking aren't told apart. Wavenumbers are with the slab held still, so by the reduced mass the stretch of a bond to one of its atoms is too low, by up to about half where that atom is much the lighter.", "search": "The learned potential PET-MAD relaxed 112 starts, which were made by docking it at random sites. It then tried 96 changes to the lowest. Another learned potential relaxed 144 more starts. DFT relaxed 4 of the proposed structures.", "known_errors": ["Against 9 binding energies of H, O and small molecules on Ru, Rh and Ir, derived from measurements, the mean absolute error was 0.33 eV (29% of the mean size) in rev-vdW-DF2, 0.49 (43%) in r²SCAN+rVV10, 0.33 (29%) in optB88-vdW and 0.29 (25%) in RPBE. In rev-vdW-DF2, all of them were too strong. RPBE's error is mostly that of NH₃ and two alkanes, which it binds too weakly or not at all. In rev-vdW-DF2, 7 differences between them of over 0.2 eV (0.61 on average) were 25% off, and 100% had the right sign. So rev-vdW-DF2 missed our pass mark (0.2 eV and 25%, with differences under 50% off and 85% right in sign). Trends between faces are barely tested. No measured case had a halogen, a precursor or a large ligand, or was on Mo or a compound.", "In all 26 whole reactions that were checked against tabulated enthalpies (of metal halides, carbonyls and RuO₄), all four methods put the way from the gaseous precursor to the film too far uphill, by a mean 1.6 to 1.9 eV a molecule (47% to 57% of the mean size). Their spread doesn't show this error, and how it's shared among the steps is unknown.", "A random 75 early fragments were searched again, about three times as hard and from another seed. In rev-vdW-DF2 that found a state over 0.1 eV lower (3% of a mean formation energy) in 6 of them, by at most 0.8 eV. The larger ones among them had had about 50 to 65 starts on PET-MAD, where later ones have 112."], "first_starts_that_became_something_else_on_PET-MAD": {"Ta(N(CH3)2)2* + (CH3)3CN*": 1}, "formation_energy_eV": {"reaction": "Ta(solid) + 8 CH4(g) + 3 NH3(g) → Ta((CH3)3CN)(N(CH3)2)2* + 10 H2(g)", "rev-vdW-DF2": 1.71, "r²SCAN+rVV10": 2.07, "optB88-vdW": 1.2, "RPBE": 5.9, "range": "4.70 eV, 173% of their mean size (0.87 eV without RPBE)", "signs": "agree"}, "in_rev-vdW-DF2": {"bonded": "Ta to 1 N and 4 Ta; N to 1 Ta (×2)", "bonds_to_the_slab_Å": {"Ta1–N(s)": [2.16], "Ta1–Ta(s)": [2.78, 3.1, 3.25, 3.63], "N15–Ta(s)": [2.07], "N20–Ta(s)": [2.25]}, "own_bonds_Å": {"C2–C6": 1.54, "C6–C7": 1.54, "C6–C11": 1.53, "Ta1–N15": 2.01, "C6–N15": 1.5, "Ta1–N20": 2.19, "C16–N20": 1.49, "N20–C21": 1.48, "Ta1–N29": 2.02, "C25–N29": 1.46, "N29–C30": 1.44}, "bader_charge_e": -0.26, "bader_charges_e": {"Ta1": 1.82, "C2": 0.02, "C6": 0.33, "C7": -0.02, "C11": 0.03, "N15": -1.34, "C16": 0.28, "N20": -1.2, "C21": 0.3, "C25": 0.31, "N29": -1.13, "C30": 0.37}, "work_function_eV": {"clean": 4.27, "with_it": 3.45}, "d_band_centre_of_the_bonded_atoms_when_clean_eV": 0.9, "largest_move_of_a_slab_atom_Å": 0.22, "wavenumbers_cm-1": "63 66 70 83 99 99 113 116 128 150 157 176 183 204 212 215 223 237 244 250 259 263 268 291 308 317 349 360 397 420 462 479 493 534 630 759 883 886 895 897 922 938 1007 1009 1011 1021 1035 1069 1090 1090 1123 1128 1152 1193 1194 1197 1213 1336 1340 1348 1363 1375 1383 1400 1408 1411 1413 1416 1416 1419 1425 1427 1431 1440 1443 1445 1449 1454 2549 2839 2870 2894 2902 2913 2918 2927 2942 2943 2960 2978 2984 2989 3012 3013 3023 3025 3036 3039 3064", "poses_and_their_eV_above_it_on_the_structures_mesh": [["Ta to 1 N and 4 Ta; N to 1 Ta (×2)", 0.0], ["Ta to 2 N and 4 Ta; C to 1 Ta; H to 1 Ta; N to 2 Ta; N to 1 Ta", 0.42]], "structure_Å": "Ta1 0.00 0.00 1.39; C2 -3.39 1.87 2.89; H3 -3.94 1.88 3.85; H4 -4.11 2.08 2.08; H5 -2.67 2.70 2.90; C6 -2.72 0.51 2.69; C7 -1.79 0.20 3.88; H8 -1.28 -0.77 3.75; H9 -1.04 0.98 4.04; H10 -2.38 0.11 4.81; C11 -3.82 -0.57 2.64; H12 -3.39 -1.57 2.53; H13 -4.40 -0.54 3.58; H14 -4.50 -0.40 1.80; N15 -1.95 0.52 1.40; C16 1.76 -2.19 2.61; H17 2.59 -1.59 2.22; H18 2.10 -3.24 2.66; H19 1.50 -1.85 3.63; N20 0.57 -2.09 1.72; C21 -0.46 -3.01 2.23; H22 -0.17 -4.06 2.07; H23 -1.42 -2.86 1.71; H24 -0.63 -2.84 3.31; C25 0.37 2.73 2.73; H26 0.79 3.58 2.15; H27 -0.71 2.71 2.54; H28 0.54 2.94 3.81; N29 1.01 1.48 2.33; C30 2.44 1.64 2.39; H31 2.98 0.70 2.21; H32 2.76 2.06 3.36; H33 2.80 2.37 1.61; Ta(s) 0.35 0.56 -1.30; Ta(s) -2.13 -1.87 -0.88; Ta(s) -2.28 1.47 -0.40; Ta(s) 1.17 -2.20 -0.46; N(s) 1.71 -0.25 0.10"}, "run_times": ["a search for a fragment's poses with the learned potential PET-MAD (201 atoms): 1,966 s on 16 vCPUs (Intel Xeon).", "relaxations with a learned potential, and not DFT (201 atoms): 58 s on one shared H100.", "rev-vdW-DF2 relaxation of a slab, 5 runs (168 to 201 atoms): 202 to 4,386 s each on 16 vCPUs (AMD EPYC, Intel Xeon).", "a run of the DFT code that needed more memory, 2 runs (168 to 201 atoms): 312 to 355 s each on 16 vCPUs (AMD EPYC).", "rev-vdW-DF2 single point on a slab, with a search for lower electronic states, 2 runs (168 to 201 atoms): 786 to 890 s each on 32 vCPUs (AMD EPYC, Intel Xeon).", "r²SCAN+rVV10 single point on a slab, with a search for lower electronic states, 2 runs (168 to 201 atoms): 753 to 1,000 s each on 16 vCPUs (AMD EPYC, Intel Xeon).", "optB88-vdW single point on a slab, with a search for lower electronic states, 2 runs (168 to 201 atoms): 496 to 583 s each on 16 vCPUs (Intel Xeon).", "RPBE single point on a slab, with a search for lower electronic states, 2 runs (168 to 201 atoms): 349 to 431 s each on 16 vCPUs (Intel Xeon).", "rev-vdW-DF2 single point on a slab, with a search for lower electronic states (168 atoms): 192 s on 16 vCPUs (AMD EPYC).", "rev-vdW-DF2 force constants of an adsorbate by finite differences in the DFT code, 6 runs (201 atoms): 2,994 to 6,987 s each on 16 vCPUs (AMD EPYC, Intel Xeon)."]}